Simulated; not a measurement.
{"title": "A matched pair for the selective deposition of Ru: Ru(tmm)(CO)₃, with EtOH as the inhibitor, on Ru(0001) and on SiOCH", "precursor": "Ru(tmm)(CO)₃ [tricarbonyl(trimethylenemethane)ruthenium]", "inhibitor": "EtOH [ethanol]", "co-reactant": "H₂ [hydrogen]", "series": ["Selective deposition: each precursor, after EtOH [ethanol], on two surfaces. The first is bare Ru(0001), and the second is methylated amorphous SiO₂ (a model of SiOCH), with 2.8 Si–CH₃ and 1.4 OH per nm²", "Selective deposition: Ru(tmm)(CO)₃ [tricarbonyl(trimethylenemethane)ruthenium], after each inhibitor, on two surfaces. The first is bare Ru(0001), and the second is methylated amorphous SiO₂ (a model of SiOCH), with 2.8 Si–CH₃ and 1.4 OH per nm²", "Selective deposition: Ru(tmm)(CO)₃ [tricarbonyl(trimethylenemethane)ruthenium], after EtOH [ethanol], on two surfaces. The first is bare Ru(0001), and the second is each member in turn"], "method": "Plane-wave PAW DFT, on periodic slabs. Learned potentials quenched any glass and proposed the poses and paths, and r²SCAN+rVV10 refined the lowest, so it gives the structures, bond lengths and charges. The other functionals' energies are single points on those structures, with hybrids only where the slab has a gap. A lower pose or path may exist, and only a few sorts of first reaction were searched. On a layer those were up to three sorts at what is left of the surface, and one attack on the inhibitor.", "known_errors": "Such calculations failed our test of whether they predict a measured selectivity. A kinetic rule, which we fixed beforehand, turned their energies into a call of growth on one surface, on the other, or with no selectivity. It was right for 22 of 50 published cases (44%), where always saying “no selectivity” is right for 25. Of the 25 selective cases it got 6 and had 3 backwards, and it called 9 of the other 25 selective. Where all the functionals agreed it was right for 19 of 38. On 24 further cases it got 11, as does that same guess. This tests the slabs, the energies and that rule together, and says nothing of any one energy's accuracy. The simpler comparisons of rates that are given here weren't tested themselves, and neither they nor the methods' agreement should be read as a forecast of whether or where a film grows. Each surface is one small, ideal patch, which is taken to stay as it is. A rate is that of the most reactive site that was found, however scarce, so a face with few such sites can seem as reactive as one with many. Steps, grain boundaries, dirt, later reactions, the precursor's decomposition in the gas and the growth of nuclei are left out, so a ratio of first steps' rates isn't a film's selectivity. This method's transition states missed our check against measurements: r²SCAN+rVV10 put 18 of 19, mostly of small molecules on silicon and metals, lower against the gas than experiments do, and was off by 0.38 eV on average (76% of their mean size, or 3.7 decades in a rate at 250 °C), and rev-vdW-DF2 by 0.30 eV (59%). A second check judged r²SCAN+rVV10's mean errors by pass marks that we fixed beforehand. Its measurements are mostly of small molecules, and its desorptions mostly of weakly bound ones, near 200 K. The 55 free-energy barriers to desorption from metals were 22% off, mostly too high, which passes, but is no better than guessing one value for all (rev-vdW-DF2 was 30% off, mostly too low, and misses). Without Au and Ag r²SCAN+rVV10's error is 32%, which would miss. The 31 on bare oxides and graphite were 18% off, which passes (rev-vdW-DF2 was 29% off, and misses). The 20 prefactors of desorption were 1.5 decades off, mostly too high, which only just passes, but is no better than guessing one value for all. The 16 free-energy barriers to a first reaction on metals were 26% off, mostly too low, which misses (rev-vdW-DF2 was 26% off, mostly too low, and misses). The 14 free-energy barriers to a layer's decomposition on metals were 51% off, mostly too high, which misses, and is no better than guessing one value for all (rev-vdW-DF2 was 50% off, and misses). The worst was four times too high, in a perfect layer that left its fragments no free site, and 3 more layers gave no value. The 10 chances that a precursor reacts at a collision were 4.2 decades off, too high in 8, which misses, and is no better than guessing one value for all (rev-vdW-DF2 was 4.0 decades off, too high in 8, and misses). About half of those references are our estimates from the dose that saturates a face, whereas the calculation is for its best site. The 12 chances that H₂ or CH₄ reacts at a collision with a metal were 1.6 decades off, too high in 12, which passes (rev-vdW-DF2 was 1.0 decades off, too high in 10, and passes). The 43 full layers' densities were 27% off, which misses. On metals the outcome was right for 42 of 43 molecules that react on heating, and 18 of 27 that leave whole, which misses. Another 5 of its slowest cases hadn't ended. No rate was checked for a precursor of Mo, Ru or Hf, on a native oxide, or for any precursor on a layer. The SiOCH slab may not be in its lowest form. ", "definitions": "Energies are electronic ones, in eV, with no zero-point term. A binding energy, a top and a reaction energy count from the surface and the molecule apart, and are negative where they lie lower. A reaction's top is its highest saddle, or what stands in for one, and its products may lie higher still. Its barrier is that top above the whole molecule's bound state, as it's given. No barrier was searched between that state and the gas or a path's start, so the desorption barrier is taken as the binding's size. A reaction's values are those of the site where its path was followed, and its product may lie lower at another. A table of the fastest reaction's rates takes each method's own fastest at each temperature. But on a layer each reaction's way in from the gas was followed too, and gives the top where it's the harder step. A layer's loss counts from the intact layer, with any co-reactant apart. It's that of one of the better-held molecules, so a weaker one may go sooner, and the last ones later. A method that has no value for it is given r²SCAN+rVV10's in the fates. Those and the uptakes are a freshly dosed layer's, before any co-reactant. A star marks what is bound to the surface, and ·H a molecule or ligand that has taken up a hydrogen.", "rates": {"about": "Rates are by transition-state theory, from each named method's energies on r²SCAN+rVV10's structures, with a value for each temperature. The spread is the range of the methods' logarithms. rev-vdW-DF2 and optB88-vdW are close kin, so their agreement shows little. Gases are ideal, with their translation, rigid rotation, symmetry number and spin. Calculated vibrations are r²SCAN+rVV10's harmonic ones, of the whole molecule and of the surface's light atoms that it engages. A small imaginary one counts as real, and any under 50 cm⁻¹ is raised to that. Estimated vibrations come from a rule of ours, which turns a gas's rigid motions into soft vibrations and is fitted to calculated ones, so their prefactors are only typical ones. On 919 calculated states, most of them outside that fit, it misses the free energy's thermal part by 12% on average (about 13-fold in a rate at 280 °C), and by far more with bulky ligands, so it's shifted to match a like calculated state where there is one. For a bulky precursor that is bonded or reacting on an insulator's layer, that shift instead comes from fits of ours to how tightly its structure is held, made on about 4,000 calculated states. With each face left out in turn, they miss those states' thermal part by 5% on average (about threefold in a rate at 250 °C). They're less sure in the most crowded states, and at a top that is no saddle. On a conductor's layer the same fits are used, and are less sure, since they were made on insulators. They're corrected there by half of their mean miss on the clean face, for that precursor or else for others. Every site is taken to cover 0.2 nm², to match the calculated one, to ignore its neighbours and to trap each molecule that strikes it while it's empty. Desorption follows from that by detailed balance. “At once” marks a constant over kT/h, about 10¹³ s⁻¹, where this theory fails and no spread is given. A reaction's rate is how fast an unreacted site is converted for good, if that were its only reaction. A product can fall back until its by-product leaves, or until a further step uses it up, which is assumed to take a second. Only the time that a site spends unreacted is counted, unless a reaction's note says otherwise, so a rate can exceed that step's. A layer's group that leaves as a molecule counts as lost only once it's in the gas. An H atom that splits off an arriving molecule on a metal is assumed not to return. The rate includes the wait for a molecule, so it can't exceed the collisions, and methods that all reach that limit may still differ on the barrier. Tunnelling, other conformers and a weakly bound molecule's free gliding are left out, so the spread isn't the whole error. These are single steps on an ideal face, and not rates of growth.", "celsius": [150, 250, 350], "pressures_Pa": {"precursor": 10, "inhibitor": 100, "co-reactant": 100}}, "surfaces": {"Ru(0001)": {"is": "bare Ru(0001)", "work_function_eV": {"r²SCAN+rVV10": 5.15}}, "SiOCH": {"is": "methylated amorphous SiO₂ (a model of SiOCH), with 2.8 Si–CH₃ and 1.4 OH per nm²", "note": "This is one patch of 1.5 nm² of one glass, whose sites differ from each other and from other patches'. It has strained small rings, and hollows about 5 Å deep. Its methyls are all on top, where a real low-k film also has them inside, and often pores.", "slab's_band_edges_from_the_vacuum_eV": {"r²SCAN+rVV10": {"highest_filled": -7.73, "lowest_empty": -1.43}, "HSE06-D3(BJ)": {"highest_filled": -8.57, "lowest_empty": -1.24}}}}, "precursor_on_the_clean_surfaces": {"Ru(0001)": {"doubts": ["Some of these results are doubtful; see the notes after them."], "whole_molecule": {"held_by": "10 bonds between its C and the face's Ru, 3 bonds between its Ru and the face's Ru and 1 bond between its O and the face's Ru", "shortest_distances_Å": {"its C to the face's Ru": 2.0, "its Ru to the face's Ru": 2.66, "its O to the face's Ru": 2.19}, "its_most_stretched_bond": "Ru–C, by 61%", "bader_charge_of_the_bound_molecule_e": -1.39, "binding_energy_eV": {"r²SCAN+rVV10": -4.17, "rev-vdW-DF2": -3.54, "optB88-vdW": -3.2, "spread": "0.97 eV (23%)"}, "vibrations": "calculated", "desorption": {"log10_prefactor_per_second_at_250_C": 18.9, "log10_rate_constant_per_second": {"r²SCAN+rVV10": [-32.3, -22.5, -15.8], "rev-vdW-DF2": [-24.7, -16.3, -10.7], "optB88-vdW": [-20.7, -13.1, -8.0], "spread": [11.6, 9.4, 7.8]}}}, "fastest_reaction_by_r²SCAN+rVV10_at_250_C": {"equation": "Ru(tmm)(CO)₃ → C₇H₅O₃Ru* + H*, by C–H scission", "doubts": ["Its top is the highest structure on the lowest way through all that DFT's search calculated, and may be no true saddle.", "Some of these results are doubtful; see the notes after them."], "sort": "scission of one of its C–H bonds", "lengths_at_its_top_Å": {"C–H, parting": 1.57}, "bader_charge_of_the_gas's_atoms_at_its_end_e": -1.74, "reaction_energy_eV": {"r²SCAN+rVV10": -4.55, "rev-vdW-DF2": -3.88, "optB88-vdW": -3.49, "spread": "1.06 eV (23%)"}, "vibrations": "calculated", "log10_prefactor_per_second_at_250_C": 13.1, "notes_on_the_results": {"doubts": ["An approximate top stands in for its transition state, so its rate is rough."]}}, "other_reactions": [{"equation": "Ru(tmm)(CO)₃ → Ru(tmm)(CO)₂* + CO*", "doubts": ["Some of these results are doubtful; see the notes after them."], "r²SCAN+rVV10": {"reaction_energy_eV": -4.26}, "notes_on_the_results": {"doubts": ["At 250 °C its product mostly falls back.", "Its top has no imaginary vibration among the atoms that were moved, so it's very flat, or needs more of the face to move.", "Its reaction energy is that of a lower form of the product, to which no way was calculated."]}}], "notes_on_the_results": {"doubts": ["The bound molecule has a bond far longer than in the gas (Ru–C, by 61%), so it's only loosely called whole. Its binding, and the barriers that count from it, are those of a molecule that has already opened or partly come apart."]}}, "SiOCH": {"cell": "1.45 nm², 109 atoms before the gas, 1×1 k-points and 540 eV", "whole_molecule": {"held_by": "1 hydrogen bond between its O and the face's H", "shortest_distances_Å": {"its O to the face's H": 2.1}, "bader_charge_of_the_bound_molecule_e": 0.0, "binding_energy_eV": {"r²SCAN+rVV10": -0.62, "rev-vdW-DF2": -0.55, "optB88-vdW": -0.78, "HSE06-D3(BJ)": -0.7, "ωB97M-V": -0.64, "spread": "0.23 eV (37%)"}, "vibrations": "calculated", "desorption": {"log10_prefactor_per_second_at_250_C": 17.4, "log10_rate_constant_per_second": {"r²SCAN+rVV10": [11.4, 12.6, "at once"], "rev-vdW-DF2": [12.3, "at once", "at once"], "optB88-vdW": [9.5, 11.0, 12.0], "HSE06-D3(BJ)": [10.5, 11.8, 12.7], "ωB97M-V": [11.2, 12.4, "at once"], "spread": [2.8, null, null]}}}, "fastest_reaction_by_r²SCAN+rVV10_at_250_C": {"equation": "O–H* + Ru(tmm)(CO)₃ → O–Ru(CO)₃(tmm·H)*", "doubts": ["Some of these results are doubtful; see the notes after them."], "sort": "addition of the face's O–H to its tmm ligand and its Ru", "lengths_at_its_top_Å": {"O–H, parting": 0.99, "H–C, forming": 1.87, "Ru–O, forming": 2.7}, "bader_charge_of_the_gas's_atoms_at_its_end_e": 0.73, "reaction_energy_eV": {"r²SCAN+rVV10": -0.94, "rev-vdW-DF2": -0.77, "optB88-vdW": -1.09, "HSE06-D3(BJ)": -0.95, "ωB97M-V": -1.05, "spread": "0.32 eV (34%)"}, "vibrations": "calculated", "log10_prefactor_per_second_at_250_C": 13.0, "notes_on_the_results": {"doubts": ["By r²SCAN+rVV10 at 250 °C its product mostly falls back, so its rate rests on the assumed further step, and would be higher if that is quicker.", "Its saddle is very loose, or another motion's.", "Its reaction energy is that of a lower form of the product, to which no way was calculated."]}}, "other_reactions": [{"equation": "Ru(tmm)(CO)₃ → Ru(tmm)(CO)₂* + CO", "r²SCAN+rVV10": {"reaction_energy_with_the_by_product_in_the_gas_eV": 1.17}}]}}, "inhibitor_on_the_clean_surfaces": {"Ru(0001)": {"whole_molecule": {"held_by": "1 bond between its O and the face's Ru", "shortest_distances_Å": {"its O to the face's Ru": 2.25}, "bader_charge_of_the_bound_molecule_e": 0.02, "binding_energy_eV": {"r²SCAN+rVV10": -1.01, "rev-vdW-DF2": -0.82, "optB88-vdW": -0.85, "spread": "0.19 eV (19%)"}, "vibrations": "calculated", "desorption": {"log10_prefactor_per_second_at_250_C": 16.4, "log10_rate_constant_per_second": {"r²SCAN+rVV10": [5.4, 7.5, 8.9], "rev-vdW-DF2": [7.6, 9.3, 10.5], "optB88-vdW": [7.2, 9.0, 10.2], "spread": [2.2, 1.8, 1.6]}}}, "fastest_reaction_by_r²SCAN+rVV10_at_250_C": {"equation": "EtOH → C₂H₅O* + H*, by C–H scission", "doubts": ["Some of these results are doubtful; see the notes after them."], "sort": "scission of one of its C–H bonds", "lengths_at_its_top_Å": {"C–H, parting": 1.52}, "bader_charge_of_the_gas's_atoms_at_its_end_e": -0.55, "vibrations": "calculated", "log10_prefactor_per_second_at_250_C": 12.0, "notes_on_the_results": {"doubts": ["By r²SCAN+rVV10 at 250 °C its H could return within a second, so its rate holds only if that H is carried off."]}}, "other_reactions": [{"equation": "EtOH → OEt* + H*, by O–H scission"}]}, "SiOCH": {"cell": "1.45 nm², 109 atoms before the gas, 1×1 k-points and 540 eV", "whole_molecule": {"held_by": "1 hydrogen bond between its O and the face's H and 1 hydrogen bond between its H and the face's O", "shortest_distances_Å": {"its O to the face's H": 1.7, "its H to the face's O": 2.17}, "bader_charge_of_the_bound_molecule_e": 0.03, "binding_energy_eV": {"r²SCAN+rVV10": -0.77, "rev-vdW-DF2": -0.73, "optB88-vdW": -0.86, "HSE06-D3(BJ)": -0.78, "ωB97M-V": -0.77, "spread": "0.13 eV (17%)"}, "vibrations": "calculated", "desorption": {"log10_prefactor_per_second_at_250_C": 16.5, "log10_rate_constant_per_second": {"r²SCAN+rVV10": [8.6, 10.2, 11.2], "rev-vdW-DF2": [9.2, 10.6, 11.5], "optB88-vdW": [7.6, 9.3, 10.4], "HSE06-D3(BJ)": [8.6, 10.1, 11.1], "ωB97M-V": [8.6, 10.2, 11.2], "spread": [1.6, 1.3, 1.1]}}}, "fastest_reaction_by_r²SCAN+rVV10_at_250_C": {"equation": "OH* + EtOH → OEt* + H₂O", "sort": "condensation of its O–H with the face's O–H group", "lengths_at_its_top_Å": {"O–H, parting": 1.13, "Si–O, parting": 1.86, "H–O, forming": 1.32, "Si–O, forming": 1.79}, "reaction_energy_with_the_by_product_in_the_gas_eV": {"r²SCAN+rVV10": -0.18, "rev-vdW-DF2": -0.18, "optB88-vdW": -0.26, "HSE06-D3(BJ)": -0.2, "ωB97M-V": -0.22, "spread": "0.08 eV (44%)"}, "desorption_barrier_of_the_by_product_eV": {"r²SCAN+rVV10": 0.34, "rev-vdW-DF2": 0.3, "optB88-vdW": 0.35, "HSE06-D3(BJ)": 0.31, "ωB97M-V": 0.31, "spread": "0.05 eV (15%)"}, "vibrations": "calculated and estimated", "log10_prefactor_per_second_at_250_C": 11.6}, "other_reactions": [{"equation": "EtOH → OEt* + H*, by O–H scission, opening one of the face's Si–O bonds", "notes_on_the_results": {"doubts": ["At 250 °C its product mostly falls back."]}}]}}, "inhibitor_layers": {"Ru(0001)": {"form": "a layer of C₂H₅O from EtOH, held by O–Ru bonds (EtOH → C₂H₅O* + ½ H₂)", "molecules_in_the_cell": 9, "molecules_per_nm2": 5.7, "height_Å": 4.6, "bonds_to_the_face": {"O–Ru": {"for_each_molecule": 2.6, "mean_Å": 2.17}}, "share_of_the_face_hidden_from_above": 0.93, "widest_opening_from_above_Å": 1.1, "widest_opening_with_one_missing_Å": 1.6, "energy_of_adding_the_first_eV": {"r²SCAN+rVV10": -1.15, "rev-vdW-DF2": -1.01, "optB88-vdW": -1.08, "spread": "0.14 eV (12%)"}, "loss_by_heat": {"equation": "C₂H₅O* → C₂H₄O + H*", "doubts": ["Some of these results are doubtful; see the notes after them."], "note": "In r²SCAN+rVV10 its top is crossed far faster than this, and the rate is set by the escape of what leaves.", "reaction_energy_with_the_by_product_adsorbed_eV": {"r²SCAN+rVV10": -0.02, "rev-vdW-DF2": -0.02, "optB88-vdW": 0.07, "spread": "0.09 eV"}, "reaction_energy_with_the_by_product_in_the_gas_eV": {"r²SCAN+rVV10": 1.34, "rev-vdW-DF2": 1.13, "optB88-vdW": 1.29, "spread": "0.21 eV (16%)"}, "vibrations": "calculated", "log10_rate_per_molecule_per_second": {"r²SCAN+rVV10": [3.2, 6.1, 8.0], "rev-vdW-DF2": [5.7, 8.0, 9.2], "optB88-vdW": [4.8, 7.2, 8.6], "spread": [2.5, 1.9, 1.2]}, "notes_on_the_results": {"doubts": ["The layer is crowded, in that its weakest molecule gains 0.6 eV less than a lone one in r²SCAN+rVV10. Any one molecule's loss can relieve that, so a fast loss may only thin the layer."]}}}, "SiOCH": {"doubts": ["Some of these results are doubtful; see the notes after them."], "height_Å": 2.4, "bonds_to_the_face": {"O–Si": {"for_each_molecule": 1.0, "mean_Å": 1.63}}, "hydrogen_bonds": {"the face's O–H to its O": {"for_each_molecule": 0.4, "mean_Å": 1.77}}, "share_of_the_face_hidden_from_above": 0.6, "widest_opening_from_above_Å": 4.0, "widest_opening_with_one_missing_Å": 4.1, "face's_protons_left_in_the_cell": {"O–H": 7}, "energy_of_adding_the_first_eV": {"r²SCAN+rVV10": -1.29, "rev-vdW-DF2": -1.25, "optB88-vdW": -1.39, "HSE06-D3(BJ)": -1.29, "ωB97M-V": -1.29, "spread": "0.14 eV (11%)"}, "notes_on_the_results": {"doubts": ["By r²SCAN+rVV10 this form wouldn't be taken up in 100 s at 100 Pa and then stay for a second, between 100 and 300 °C, so the layer may not form.", "Its first molecule's energy is -1.29 eV in r²SCAN+rVV10, where the separate calculation of its reactions on the clean face gave -0.85, at another site or in another pose or cell."]}}}, "precursor_on_a_full_layer": {"Ru(0001)": {"note": "These take the layer as given, though r²SCAN+rVV10 doesn't show it to stay at 150 or 250 or 350 °C.", "cell": "1.57 nm², with 172 atoms in the slab and its layer, 2×2 k-points and a cutoff of 540 eV", "doubts": ["Some of these results are doubtful; see the notes after them."], "whole_molecule": {"held_by": "no bond or hydrogen bond, going by distances", "shortest_distances_Å": {"its O to an inhibitor's H": 2.62}, "height_of_its_Ru_above_the_undisturbed_layer's_highest_heavy_atom_Å": 2.7, "bader_charge_of_the_bound_molecule_e": -0.02, "binding_energy_eV": {"r²SCAN+rVV10": -0.47, "rev-vdW-DF2": -0.37, "optB88-vdW": -0.57, "spread": "0.20 eV (43%)"}, "vibrations": "estimated", "desorption": {"log10_rate_constant_per_second": {"r²SCAN+rVV10": ["at once", "at once", "at once"], "rev-vdW-DF2": ["at once", "at once", "at once"], "optB88-vdW": [12.1, "at once", "at once"]}}}, "fastest_reaction_by_r²SCAN+rVV10_at_250_C": {"equation": "Ru(tmm)(CO)₃ → C₇H₅O₃Ru* + H*, by C–H scission", "doubts": ["Some of these results are doubtful; see the notes after them."], "sort": "scission of one of its C–H bonds", "lengths_at_its_top_Å": {"C–H, parting": 1.68}, "reaction_energy_eV": {"r²SCAN+rVV10": 0.02, "rev-vdW-DF2": 0.45, "optB88-vdW": 0.33, "spread": "0.43 eV"}, "vibrations": "estimated", "log10_prefactor_per_second_at_250_C": 11.9, "notes_on_the_results": {"doubts": ["By r²SCAN+rVV10 at 250 °C its H could return within a second, so its rate holds only if that H is carried off.", "Its saddle wasn't followed down to the reactants and the products.", "The search moved inhibitors by up to 2.1 Å across the face, and the energies include that. No barrier to those moves was calculated, so the layer may block more than this shows."]}}, "notes_on_the_results": {"doubts": ["The whole precursor also has a lower state between the inhibitors. The rates don't wait in it, and so may be too high where it's cool."]}}, "SiOCH": "It wasn't calculated, since this layer isn't shown to stay at any of these temperatures, by any of the methods."}, "precursor_on_a_layer_with_one_molecule_missing": {"Ru(0001)": {"note": "These take the layer as given, though r²SCAN+rVV10 doesn't show it to stay at 150 or 250 or 350 °C.", "cell": "1.57 nm², with 164 atoms in the slab and its layer, 2×2 k-points and a cutoff of 540 eV", "whole_molecule": {"held_by": "no bond or hydrogen bond, going by distances", "shortest_distances_Å": {"its O to an inhibitor's H": 2.68}, "height_of_its_Ru_above_the_undisturbed_layer's_highest_heavy_atom_Å": 3.0, "bader_charge_of_the_bound_molecule_e": -0.01, "binding_energy_eV": {"r²SCAN+rVV10": -0.42, "rev-vdW-DF2": -0.33, "optB88-vdW": -0.53, "spread": "0.20 eV (48%)"}, "vibrations": "estimated", "desorption": {"log10_rate_constant_per_second": {"r²SCAN+rVV10": ["at once", "at once", "at once"], "rev-vdW-DF2": ["at once", "at once", "at once"], "optB88-vdW": [12.6, "at once", "at once"]}}}, "other_reactions": [{"equation": "Ru(tmm)(CO)₃ → C₇H₅O₃Ru* + H*, by C–H scission", "doubts": ["Its product was made from a whole precursor that had reached the metal, by moving one H atom, and no path to that form was searched.", "Some of these results are doubtful; see the notes after them."], "notes_on_the_results": {"doubts": ["The search moved inhibitors by up to 1.6 Å across the face, and the energies include that. No barrier to those moves was calculated, so the layer may block more than this shows."]}}], "notes_on_the_results": {"doubts": ["The whole precursor binds more strongly once it has entered between the inhibitors, which is listed as a reaction."]}}, "SiOCH": "It wasn't calculated, since this layer isn't shown to stay at any of these temperatures, by any of the methods."}, "comparison": {"about": "These are calculated steps on ideal slabs, and no forecast of whether or where a film grows, even where the methods agree. A rule that we built on such steps called 22 of 50 published cases of selective deposition rightly (44%), where always saying “no selectivity” gets 25. What follows comes from the same states as the rates above. The precursor's uptake is how often an empty site gains it for at least a second. Where the bound molecule stays that long, every collision is assumed to count, less any that a calculated saddle before that state turns back. Otherwise it's the collisions times the chance of its likeliest reaction that leaves its central atom there. It has a range where a product can fall back or carry that atom off, or where the whole molecule, if it ignored its neighbours, would fill most sites but leaves within a second, as the further step that uses that state up takes a second or no time. Where r²SCAN+rVV10 has a by-product leave within that second, its calculated exit is the further step, and gives no range. By our own criterion the inhibitor stays where a lone molecule takes the layer's form within 100 s at 100 Pa, and then can't return to the gas within a second. A form that loses an H to a metal, or an acidic one to a bare metallic nitride's N or a metal's adsorbed O (whose hop to the metal is assumed), stays instead unless it's over 0.2 eV uphill in free energy, with that H adsorbed or gone as H₂ at 0.1 Pa, and always where we lack the H's energy. The layer is then taken to be complete, unless heat removes one of its molecules, or takes one over the top of a scission on a metal (other than a β hydrogen's), within a second, which may only thin it, and the precursor then has no rate. Nor has it where a form that wouldn't last crosses such a top, or loses one of two fragments other than H, sooner than it returns to the gas. Otherwise, where no form stays the surface is taken to be clean, though a few molecules may still break there, and where only another form does, whose layer wasn't calculated, the precursor has no rate. A layer is full by our own cut-off on what a further molecule gains, and a missing molecule's site is as it was before the inhibitor came. Further bonds, cross-links and reactions of a molecule's leftover ligands are left out, and only a few sorts of loss were searched. A form that has given off a by-product is assumed not to return, though on a hydroxylated oxide it might, by taking a neighbouring OH's proton.", "the_inhibitor's_fate": {"Ru(0001)": {"r²SCAN+rVV10": ["thins or decomposes", "thins or decomposes", "thins or decomposes"], "rev-vdW-DF2": ["thins or decomposes", "thins or decomposes", "thins or decomposes"], "optB88-vdW": ["thins or decomposes", "thins or decomposes", "thins or decomposes"]}, "SiOCH": {"r²SCAN+rVV10": ["has no known fate (its layer's energies and a lone molecule's disagree)", "has no known fate (its layer's energies and a lone molecule's disagree)", "doesn't stay"], "rev-vdW-DF2": ["doesn't stay by the paths that were found", "has no known fate (its layer's energies and a lone molecule's disagree)", "doesn't stay"], "optB88-vdW": ["has no known fate (its layer's energies and a lone molecule's disagree)", "has no known fate (its layer's energies and a lone molecule's disagree)", "doesn't stay"], "HSE06-D3(BJ)": ["has no known fate (its layer's energies and a lone molecule's disagree)", "has no known fate (its layer's energies and a lone molecule's disagree)", "doesn't stay"], "ωB97M-V": ["has no known fate (its layer's energies and a lone molecule's disagree)", "has no known fate (its layer's energies and a lone molecule's disagree)", "doesn't stay"]}}, "log10_of_the_precursor's_uptake_on_Ru(0001)_over_that_on_SiOCH": {"without the inhibitor": {"r²SCAN+rVV10": [11.0, 10.3, "8.9 to 11.4"], "rev-vdW-DF2": [11.2, "9.9 to 11.8", "9.0 to 12.7"], "optB88-vdW": [8.2, "7.5 to 8.8", "7.0 to 10.2"], "spread": [3.0, 3.0, 2.5]}}, "at_250_C": {"the inhibitor": "By r²SCAN+rVV10, on Ru(0001) the inhibitor thins or decomposes, and on SiOCH it has no known fate (its layer's energies and a lone molecule's disagree). On Ru(0001) the layer's form lasts only if the H that it loses is carried off. On Ru(0001) heat removes a better-held molecule of the layer in about 10^-6 s (C₂H₅O* → C₂H₄O + H*, +1.3 eV). What that leaves can differ from the calculated gap. On SiOCH the inhibitor would react in about 10^4.2 s, so a longer dose or a slightly lower barrier would leave some of it. ", "without the inhibitor": "By r²SCAN+rVV10, on Ru(0001) the precursor binds by 4.2 eV and stays, and is assumed to be taken up at every collision, which is an upper limit, as any barrier on its way in is left out. On Ru(0001) its bound state already has a bond far longer than in the gas, and so is partly reacted. On SiOCH the precursor is taken up by reacting (O–H* + Ru(tmm)(CO)₃ → O–Ru(CO)₃(tmm·H)*), at about 10^-6 s⁻¹. On SiOCH that reaction may have an easier way than the one that is given, so the rate may be too low. Its calculated uptake is at least tenfold faster on Ru(0001) by all 3 methods."}}, "run_times": {"about": "Measured hours of all the calculations that this pair draws on, most of which other records share. A card is a GPU.", "programs": ["dft", "dft", "PET-MAD-S 1.6.0", "dft-python", "simple-dftd3 1.7"], "r²SCAN+rVV10": {"core_hours": 1744.53, "card_hours": 0.29}, "rev-vdW-DF2": {"core_hours": 279.38}, "optB88-vdW": {"core_hours": 276.38}, "HSE06-D3(BJ)": {"core_hours": 2.0, "card_hours": 0.11}, "ωB97M-V": {"core_hours": 4.62, "card_hours": 0.21}, "searches, and other runs": {"core_hours": 744.12, "card_hours": 0.34}}}